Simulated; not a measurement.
{"formula": "CdZn3S4", "space_group": "P-43m", "property": "vacancy", "of": {"defect": "Cd vacancy", "charge": 0}, "method": {"name": "r²SCAN supercell, relaxed in a fixed cell", "program": "dft", "known_error": "In 25 pure metals the vacancy's energy was 0.3 eV from the measured one on average and up to 1.1 eV off, and five vacancies other than O's in compounds with a gap were 0.2 to 1.1 eV too low; no alloy or metallic compound was checked, and of magnetic compounds only two oxides, whose O vacancies were 0.3 and 0.9 eV too high."}, "notes": ["It is in a supercell of 64 atoms that repeats every 11.0 Å.", "In the compound the chemical potential of Cd is at most its element's, and wherever it is lower, the vacancy costs less by as much.", "Only the neutral defect was calculated, though in a crystal with a gap a charged one may cost less.", "The remaining notes are on the crystal's structure and ground state.", "The gap in r²SCAN is typically 20 to 30% too narrow, by our tests."], "caution": "Some of these results are doubtful; see the notes after them.", "structure": {"cell": {"a": 5.511}, "sites": [["Cd", "1a", 0, 0, 0], ["Zn", "3c", 0, 0.5, 0.5], ["S", "4e", 0.2625, 0.2625, 0.2625]], "relaxed_in": "r²SCAN", "starting_structure": "a calculated one from the Materials Project"}, "values": {"formation_energy_with_its_atom_put_in_its_element_eV": 4.15, "element_as": "hcp Cd (space group P6_3/mmc)", "change_of_net_moment_muB": 0.0}, "ground_state": {"method": "r²SCAN", "program": "dft", "energy_above_hull_meV_per_atom": 18, "magnetic_order": "none"}, "notes_on_the_results": {"notes": ["With no atom moved, it would take 4.56 eV in a run without spin, and perhaps far less with spin.", "Relaxing moves the nearest atoms: 4 S by 0.19 to 0.58 Å inwards. That counts only the distance from the site, and the whole move is up to 1.00 Å. The distances that shorten by 0.4 Å or more, to under 3.6 Å, are 1 S–S from 4.09 to 2.13 Å and 4 Zn–Zn from 3.90 to 3.49 Å.", "The crystal's gap in r²SCAN is 2.29 eV, and the vacancy leaves no level deep in it, and no free electrons or holes.", "A learned potential (PET-OMat) gave DFT its first guess, and found no other low minimum by pushing the atoms around this vacancy. A further starting structure for DFT had a new bond between two of the vacancy's anions. That gave the lowest form. Also relaxed: the same site from its first guess, 0.15 eV higher (its largest move is S's 0.17 Å)."]}, "run_times": {"this_property": ["The learned potential PET-OMat, relaxations of a supercell with a vacancy (63 atoms, 1 defect position): 25 s on 16 vCPUs (AMD EPYC).", "r²SCAN relaxation in a fixed cell, 4 runs (4 k-points): from 12 s (63 atoms, 6 steps) to 26 s (63 atoms, spin-polarised, 3 steps) on 16 vCPUs, summing to 78 s.", "r²SCAN single point, 4 runs (63 atoms, 4 k-points): from 38 s to 49 s (both of those: spin-polarised) on 4 vCPUs (Intel Xeon), summing to 2.9 min.", "r²SCAN single point, 6 runs (63 atoms): from 10 s to 99 s (both of those: 4 k-points, spin-polarised) on 16 vCPUs, summing to 4.1 min.", "r²SCAN single point, 2 runs (8 atoms): 3 s (32 k-points) and 7 s (6×6×6 k-mesh) on 4 vCPUs (Intel Xeon 6975P-C).", "Together these used 1.7 vCPU-hours.", "Its runs, timed or not, include those on the perfect crystal, but not any shared ones behind its element's energy."]}}